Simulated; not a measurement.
{"formula": "K2Si2O5", "space_group": "Cc", "property": "relaxed structure and ground state", "method": {"name": "r²SCAN+D4", "program": "dft", "in_general": "The crystal is relaxed with density functional theory in a plane-wave PAW code, using r²SCAN+D4, with spin. That is r²SCAN, a meta-GGA functional, with the D4 correction for dispersion forces. DFT starts from a learned potential's guess (PET-MAD or PET-OMat) where that lies near the starting structure, and from the starting structure too where the guess goes far. A few collinear magnetic orders are tried wherever a moment survives, and the relaxation keeps the starting symmetry unless such an order lowers it. All this is at 0 K, for perfectly ordered crystals, without zero-point energy, spin–orbit coupling or a Hubbard U. D4 adds an attraction between pairs of atoms, whose strength goes by their elements, their numbers of neighbours and their estimated charges, and a term for triples. For many elements the pairs' strength can change abruptly with the number of neighbours, which put steps of up to 40 meV per atom in the energies of their measured crystals as we scaled the cells. Such steps turned up with Be, Na, Mg, K, Ca, Cr, Mn, Fe, Co, Ni, Rb, Sr, Tc, Ru, Pd, In, Sn, Cs, Ba, Eu, Re, Os, Tl and Pb, though seldom with some of them. Smaller ones, of up to about 7 meV per atom, also turned up with some of the other elements, most often Mo and W."}, "notes": ["The dispersion term of r²SCAN+D4 can change abruptly with an atom's number of neighbours. As we scaled measured crystals' cells, this put steps of up to 12 meV per atom in the energies of some with K. We didn't check this crystal or its elements' references for such a step. One could make its cell and energy wrong."], "values": {"volume_Å3_per_atom": 15.09, "density_g_per_cm3": 2.62, "formation_energy_eV_per_atom": -2.758, "band_gap_eV": 5.15, "least_direct_gap_eV": 5.15, "magnetic_order": "none"}, "structure": {"cell": {"a": 16.293, "b": 11.234, "c": 9.905, "beta": 115.96}, "sites": [["K", "4a", 0, 0.0147, 0], ["K", "4a", 0.0166, 0.24, 0.7646], ["K", "4a", 0.0564, 0.4779, 0.9511], ["K", "4a", 0.1545, 0.2251, 0.6056], ["K", "4a", 0.3041, 0.233, 0.002], ["K", "4a", 0.3586, 0.2417, 0.4135], ["Si", "4a", 0.1016, 0.2705, 0.2197], ["Si", "4a", 0.1954, 0.0245, 0.3597], ["Si", "4a", 0.2177, 0.4847, 0.8061], ["Si", "4a", 0.3233, 0.0184, 0.7048], ["Si", "4a", 0.3391, 0.4829, 0.647], ["Si", "4a", 0.4417, 0.252, 0.8056], ["O", "4a", 0.0371, 0.3, 0.3064], ["O", "4a", 0.0436, 0.2432, 0.0489], ["O", "4a", 0.1138, 0.0599, 0.7676], ["O", "4a", 0.1561, 0.3834, 0.8221], ["O", "4a", 0.1657, 0.3885, 0.245], ["O", "4a", 0.175, 0.1682, 0.3244], ["O", "4a", 0.2305, 0.0135, 0.5433], ["O", "4a", 0.2519, 0.4398, 0.6789], ["O", "4a", 0.2868, 0.0082, 0.8358], ["O", "4a", 0.3072, 0.4836, 0.4641], ["O", "4a", 0.3593, 0.1568, 0.7117], ["O", "4a", 0.3781, 0.3952, 0.2253], ["O", "4a", 0.3956, 0.0815, 0.2286], ["O", "4a", 0.4137, 0.3724, 0.6998], ["O", "4a", 0.4587, 0.2744, 0.9719]], "relaxed_in": "r²SCAN+D4", "starting_structure": "a measured one from the Crystallography Open Database", "before_relaxation": {"space_group": "Cc", "cell": {"a": 16.322, "b": 11.243, "c": 9.919, "beta": 115.97}, "sites": [["K", "4a", 0, 0.0149, 0], ["K", "4a", 0.0161, 0.2396, 0.7638], ["K", "4a", 0.0547, 0.4792, 0.95], ["K", "4a", 0.1553, 0.2254, 0.6055], ["K", "4a", 0.3037, 0.2333, 0.0013], ["K", "4a", 0.3578, 0.2432, 0.4129], ["Si", "4a", 0.1009, 0.27, 0.2184], ["Si", "4a", 0.1951, 0.0246, 0.3571], ["Si", "4a", 0.2157, 0.486, 0.8062], ["Si", "4a", 0.3231, 0.0186, 0.7031], ["Si", "4a", 0.3374, 0.4822, 0.6475], ["Si", "4a", 0.4413, 0.2522, 0.8048], ["O", "4a", 0.0373, 0.2969, 0.3052], ["O", "4a", 0.0428, 0.2431, 0.0485], ["O", "4a", 0.1147, 0.0592, 0.7687], ["O", "4a", 0.1551, 0.384, 0.8209], ["O", "4a", 0.1637, 0.3885, 0.2445], ["O", "4a", 0.1739, 0.1672, 0.3204], ["O", "4a", 0.2318, 0.0157, 0.5409], ["O", "4a", 0.2513, 0.4411, 0.6821], ["O", "4a", 0.2847, 0.0087, 0.8315], ["O", "4a", 0.3049, 0.4824, 0.4651], ["O", "4a", 0.3608, 0.1557, 0.713], ["O", "4a", 0.3781, 0.3965, 0.2247], ["O", "4a", 0.3949, 0.0816, 0.2278], ["O", "4a", 0.411, 0.3718, 0.6987], ["O", "4a", 0.4587, 0.2742, 0.9705]]}}, "measured": ["Measured at 150 K: a = 16.322 Å, b = 11.243 Å, c = 9.919 Å and β = 115.97° (Acta Crystallographica B, 1998; COD 2003026). The relaxed volume is 0.4% smaller. In the measured cell, the relaxed fractional coordinates put every atom within 0.05 Å of its measured place."], "notes_on_the_results": {"notes": ["Relaxed K₂Si₂O₅: space group Cc, 54 atoms in the primitive cell, 15.09 Å³ per atom, 2.62 g/cm³", "Neighbours: K1 has 10 O (7 at 2.62 to 3.15 and 3 at 3.57 to 3.66 Å), 5 Si at 3.35 to 3.59 Å and 3 K (1 at 3.44, 1 at 3.52 and 1 at 3.53 Å) [1 more O at 3.82 Å]. K2 has 6 O at 2.56 to 2.72 Å [KO₆ octahedron, angles 83 to 101°]. K3 has 6 O at 2.67 to 3.13 Å [3 more O at 3.57 to 3.65 Å]. K4 has 8 O at 2.72 to 3.12 Å [1 more O at 3.39 Å]. K5 has 7 O at 2.69 to 3.21 Å [2 more O at 3.47 to 3.53 Å]. K6 has 9 O at 2.66 to 3.29 Å [1 more O at 3.73 Å]. Si1, Si2, Si3, Si4, Si5 and Si6 have 4 O at 1.56 to 1.66 Å [SiO₄ tetrahedron, angles 101 to 118°]. O1, O6, O7, O8, O9 and O11 have 2 Si at 1.65 to 1.66 Å (131 to 146° apart) and 2 K at 2.80 to 3.13 Å. O2, O4, O12, O13 and O15 have 1 Si at 1.56 to 1.57 Å and 4 K at 2.60 to 2.87 Å. O3 has 1 Si at 1.56 Å and 5 K (3 at 2.56 to 2.72 and 2 at 3.53 to 3.57 Å). O5 has 2 Si at 1.63 and 1.64 Å (163° apart) and 2 K at 2.85 and 3.29 Å. O10 and O14 have 2 Si at 1.65 Å (140 to 141° apart) and 3 K at 2.95 to 3.21 Å. The shortest Si–Si distance is 3.02 Å and K–K 3.15 Å.", "Formation energy: −2.758 eV per atom, from bcc K (space group Im-3m), Si (space group Fd-3m) and O₂ molecules.", "Magnetism: no moments survive from a start with parallel spins.", "Band gap (r²SCAN+D4): 5.15 eV, direct, at Γ."]}, "run_times": {"this_calculation": ["The learned potential PET-MAD, first guess at the structure, which DFT may not use (54 atoms): 21 s on 4 vCPUs (AMD EPYC).", "r²SCAN+D4 single point, 2 runs (54 atoms): 39 s (48 k-points) and 66 s (12 k-points, spin-polarised) on 16 vCPUs (Intel Xeon).", "r²SCAN+D4 relaxation (54 atoms, 12 k-points, 6 steps): 30 s on 16 vCPUs (Intel Xeon).", "r²SCAN+D4 single point with band energies, 2 runs (54 atoms, 12 k-points): 51 s (bands at 5 k-points) and 75 s (bands at 53 k-points) on 16 vCPUs.", "Together these used 71 vCPU-minutes."]}}